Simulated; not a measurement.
{"material": "amorphous SiO₂/largely crystalline HfO₂ with an oxide layer of 50% In and 50% Sr", "family": "dipole layers between amorphous silica and largely crystalline hafnia", "design": {"dopant": "Sr", "codopant": "In", "share": 50}, "added_cations_1e14_per_cm2": {"In": 3.63, "Sr": 3.63}, "method": "Learned potentials made this structure. NEP89 quenched the two films, and PET-MAD relaxed them, and then, with every mass set to 25 u, melted the middle of the stack at 5000 K, held it at 3200 K for 4.5 ps, cooled it to 1400 K in 9 ps and then to 100 K, and relaxed it. r²SCAN at 500 eV (PAW, Γ point, dipole correction) then relaxed it for up to 12 steps, towards 0.12 eV/Å. Atoms tagged 0 stayed where the potentials put them, and those tagged 2 moved as one body. The undoped stacks' and crystalline oxides' values were calculated beforehand in the DFT code, with the same PAW files. A threshold shift is the vacuum step of a blank, which is the same stack with a layer of HfO₂, less this stack's.", "check_against_measurements": "This method missed its check: for six elements, differences between mean shifts were 0.32 V off, where 0.25 was allowed and predicting no change gives 0.44. That supports a large change's direction, and not its size. The other quantities are unchecked. No measured shift was compared for In. Measured with Sr alone, in other stacks: the most negative of five caps of unknown dose (Kirsch et al., Applied Physics Letters, 2008), whose shifts were 0.25 to 0.6 V in size (Sivasubramani et al., VLSI Symposium 2007).", "limits": "There is no silicon channel, gate metal or fixed charge, and the layer was put at the interface by hand. The potentials have no explicit long-range electrostatics. PET-MAD's energies favour large dipoles more than r²SCAN's do, so it probably exaggerates differences between layers. The slab's free faces can set its gap. The melt's height is fixed by an assumed volume for each oxide, which the added thickness mostly repeats.", "note": "This is one small glass. Its step scatters from glass to glass by 0.6 to 1.2 V, depending on the layer, so only the mean of many is a prediction. A state's shares are as the DFT code divides it among the atoms, and another division would give other shares.", "zero_of_the_shifts": "The blank only adds HfO₂ to HfO₂, which should shift nothing, yet its vacuum step lies 0.26 ± 0.05 V from that of the stack with no layer, for an unknown cause. So the zero of these shifts is unsure by about that much, and those from the blank were mostly more negative than the measured ones.", "threshold_shift_of_all_cells_V": {"mean": -0.814, "standard_error": 0.07, "cells": 127, "mean_from_the_stack_with_no_layer": -0.549}, "r2SCAN": {"vacuum_step_hafnia_less_silica_eV": -2.293, "slab_gap_eV": 2.259, "highest_filled_state_shares": {"O": 0.95, "Si": 0.05, "Hf": 0.0, "Sr": 0.0, "In": 0.0}, "lowest_empty_state_shares": {"O": 0.51, "Si": 0.02, "Hf": 0.02, "Sr": 0.05, "In": 0.4}, "threshold_shift_V": 0.924, "largest_force_left_eV_per_angstrom": 0.117, "dopants": {"In": {"effective_coordination_number": 4.24, "oxygen_bond_angstrom": 2.088, "share_of_its_oxygens_on_Si": 0.43, "share_of_its_oxygens_on_Hf": 0.43}, "Sr": {"effective_coordination_number": 5.25, "oxygen_bond_angstrom": 2.555, "share_of_its_oxygens_on_Si": 0.37, "share_of_its_oxygens_on_Hf": 0.63}}, "Si_O_Si_bridges": 44, "oxygens_on_one_Si": 9, "O_O_bonds": 0}, "structure_from_the_learned_potentials": {"cell_angstrom": [10.5, 10.5, 29.0], "elements": "O O Si O O O O Si Si O O Si O O O Si O O Si Si Si O O Si O O O Si O O Si Si O O O O O Si Si O O O Si Si O O Si O O Si O O O O O O O O O Si O Si Si O O O O Si Si O O Si Hf O O O Hf Hf O O O Hf O Hf O Hf Hf O O Hf Hf O O O O Hf O O O O Hf Hf O Hf Hf O O O O O O O O O Hf Hf Hf Hf O O O O O Hf O O Hf O O O O Hf O O O Hf Hf O O O Hf O O O O Sr In In O O O Sr In O O Sr Sr In O O O O", "tags": "100010111010110001101101111100110011101101010001000101011110010100001000112212121111212222222122211212122112112211121222122111111112122211221221111111111111111111", "positions_angstrom": [[9.864, 2.378, 10.816], [0.514, 7.755, 8.002], [7.578, 5.099, 6.04], [5.448, 2.96, 7.395], [0.566, 0.838, 14.228], [6.96, 9.418, 5.823], [0.302, 0.019, 11.492], [8.452, 2.967, 11.28], [2.596, 0.548, 9.431], [1.35, 4.02, 5.456], [8.351, 3.976, 18.019], [0.034, 3.964, 6.44], [1.168, 1.231, 9.559], [8.549, 0.089, 10.559], [3.249, 5.728, 5.686], [6.077, 6.374, 8.294], [7.47, 6.648, 5.467], [9.172, 7.12, 12.035], [10.102, 0.877, 10.198], [3.808, 7.034, 6.45], [8.039, 3.882, 16.346], [9.832, 6.252, 9.683], [5.039, 7.69, 5.622], [8.59, 8.102, 13.154], [0.852, 5.716, 11.768], [6.068, 10.431, 10.716], [7.298, 2.319, 10.208], [4.959, 4.942, 10.754], [6.71, 7.757, 7.727], [0.316, 5.029, 7.632], [7.235, 0.676, 9.763], [3.047, 9.239, 11.887], [4.504, 6.445, 7.824], [2.979, 3.756, 7.527], [9.373, 4.198, 15.484], [3.128, 10.491, 10.887], [8.367, 7.349, 14.545], [4.164, 3.02, 8.352], [9.761, 5.847, 11.233], [6.051, 0.459, 13.34], [4.05, 3.232, 5.204], [1.959, 6.07, 9.423], [5.555, 2.891, 5.788], [0.478, 10.239, 13.023], [9.461, 0.794, 8.634], [3.743, 1.508, 8.76], [9.966, 0.881, 7.105], [4.582, 8.966, 12.39], [0.534, 10.145, 6.792], [2.902, 4.169, 5.936], [2.411, 9.718, 8.532], [5.922, 6.001, 9.896], [6.595, 4.036, 5.276], [7.546, 2.314, 16.337], [0.008, 2.388, 6.828], [7.149, 8.719, 12.684], [5.645, 4.307, 12.063], [3.614, 5.66, 11.374], [2.356, 7.907, 11.297], [0.559, 6.25, 8.643], [9.084, 4.483, 5.875], [6.004, 9.802, 12.202], [1.488, 8.949, 7.446], [4.474, 3.808, 9.718], [8.576, 0.774, 6.295], [6.12, 1.372, 5.613], [6.996, 5.216, 7.576], [7.029, 0.372, 6.549], [2.202, 6.319, 10.999], [2.605, 8.134, 6.56], [6.599, 0.377, 8.174], [6.583, 7.89, 6.103], [1.73, 1.998, 18.484], [2.983, 9.052, 20.099], [6.503, 5.564, 23.788], [1.584, 0.316, 21.982], [4.398, 3.817, 19.738], [2.695, 9.062, 22.264], [5.77, 3.789, 18.161], [9.361, 3.814, 21.784], [5.499, 9.094, 19.699], [1.726, 5.568, 18.403], [7.074, 9.527, 16.212], [9.654, 3.816, 19.684], [4.061, 2.066, 23.753], [1.632, 9.025, 18.245], [0.108, 0.312, 23.37], [4.114, 0.316, 21.788], [9.309, 2.065, 23.744], [2.698, 2.065, 22.273], [7.945, 5.563, 22.26], [9.308, 5.568, 23.74], [6.504, 9.058, 23.789], [2.977, 2.027, 20.12], [1.252, 2.064, 23.796], [5.36, 0.31, 23.373], [4.111, 3.812, 21.789], [0.237, 9.048, 19.742], [0.258, 2.086, 19.966], [6.83, 3.811, 21.982], [4.305, 7.369, 19.613], [5.358, 7.31, 23.367], [0.251, 5.526, 19.872], [5.359, 3.812, 23.374], [7.947, 2.062, 22.266], [8.196, 5.559, 20.06], [2.925, 7.311, 18.136], [1.581, 3.814, 21.983], [5.47, 5.64, 19.842], [0.377, 0.467, 18.04], [9.358, 7.312, 21.777], [6.831, 0.312, 21.979], [1.124, 9.151, 16.271], [0.413, 7.178, 18.011], [6.918, 2.048, 18.481], [0.106, 3.813, 23.372], [6.974, 9.095, 18.281], [2.695, 5.565, 22.267], [1.251, 5.566, 23.79], [9.363, 0.317, 21.782], [8.221, 0.337, 18.234], [4.109, 7.311, 21.783], [6.504, 2.06, 23.793], [4.316, 0.296, 19.635], [8.216, 2.159, 20.071], [0.512, 3.726, 18.046], [9.629, 0.315, 19.685], [5.487, 2.025, 19.953], [2.965, 5.583, 20.102], [2.066, 2.087, 16.279], [2.91, 0.255, 18.161], [0.106, 7.313, 23.364], [8.219, 9.045, 20.073], [1.578, 7.314, 21.972], [4.061, 9.061, 23.739], [7.945, 9.062, 22.259], [6.896, 5.672, 18.396], [5.668, 0.511, 17.933], [6.829, 7.312, 21.971], [1.253, 9.06, 23.789], [9.578, 7.302, 19.631], [9.31, 9.064, 23.734], [4.059, 5.566, 23.744], [5.057, 2.416, 14.861], [9.777, 9.217, 13.558], [4.238, 4.097, 16.178], [5.673, 0.546, 15.583], [2.317, 0.126, 15.348], [8.209, 7.351, 18.103], [3.05, 3.804, 18.242], [2.034, 9.591, 13.18], [9.3, 0.204, 15.936], [0.746, 3.579, 15.88], [5.707, 7.3, 17.858], [4.124, 9.739, 15.451], [6.096, 7.629, 15.205], [0.059, 7.03, 15.575], [6.038, 2.568, 13.048], [6.932, 5.093, 16.233], [8.757, 4.594, 11.336], [8.03, 2.573, 12.787], [1.823, 5.311, 16.203]]}, "structure_after_r2SCAN": {"cell_angstrom": [10.5, 10.5, 29.0], "elements": "O O Si O O O O Si Si O O Si O O O Si O O Si Si Si O O Si O O O Si O O Si Si O O O O O Si Si O O O Si Si O O Si O O Si O O O O O O O O O Si O Si Si O O O O Si Si O O Si Hf O O O Hf Hf O O O Hf O Hf O Hf Hf O O Hf Hf O O O O Hf O O O O Hf Hf O Hf Hf O O O O O O O O O Hf Hf Hf Hf O O O O O Hf O O Hf O O O O Hf O O O Hf Hf O O O Hf O O O O Sr In In O O O Sr In O O Sr Sr In O O O O", "tags": "100010111010110001101101111100110011101101010001000101011110010100001000112212121111212222222122211212122112112211121222122111111112122211221221111111111111111111", "positions_angstrom": [[9.873, 2.162, 11.002], [0.514, 7.755, 8.002], [7.578, 5.099, 6.04], [5.448, 2.96, 7.395], [0.371, 0.899, 13.768], [6.96, 9.418, 5.823], [0.28, -0.35, 11.175], [8.475, 2.858, 11.346], [2.573, 0.568, 9.411], [1.35, 4.02, 5.456], [8.014, 4.283, 17.586], [0.034, 3.964, 6.44], [1.158, 1.276, 9.547], [8.465, 0.026, 10.511], [3.249, 5.728, 5.686], [6.077, 6.374, 8.294], [7.47, 6.648, 5.467], [9.109, 6.982, 12.06], [10.087, 0.776, 10.152], [3.808, 7.034, 6.45], [7.694, 4.181, 15.919], [9.84, 6.237, 9.694], [5.039, 7.69, 5.622], [8.407, 8.093, 12.976], [0.87, 5.716, 11.762], [5.928, 10.475, 10.603], [7.307, 2.292, 10.252], [4.974, 4.97, 10.727], [6.71, 7.757, 7.727], [0.316, 5.029, 7.632], [7.182, 0.663, 9.744], [2.952, 9.219, 11.814], [4.504, 6.445, 7.824], [2.979, 3.756, 7.527], [9.026, 4.505, 15.064], [3.074, 10.523, 10.889], [8.11, 7.505, 14.423], [4.164, 3.02, 8.352], [9.774, 5.775, 11.225], [6.006, 0.448, 13.203], [4.05, 3.232, 5.204], [1.964, 6.003, 9.391], [5.555, 2.891, 5.788], [0.35, 10.137, 12.754], [9.461, 0.794, 8.634], [3.743, 1.508, 8.76], [9.966, 0.881, 7.105], [4.484, 8.96, 12.349], [0.534, 10.145, 6.792], [2.902, 4.169, 5.936], [2.411, 9.718, 8.532], [5.919, 6.042, 9.894], [6.595, 4.036, 5.276], [7.199, 2.618, 15.918], [0.008, 2.388, 6.828], [7.012, 8.665, 12.378], [5.715, 4.374, 12.015], [3.611, 5.634, 11.394], [2.366, 7.881, 11.149], [0.559, 6.25, 8.643], [9.084, 4.483, 5.875], [5.883, 9.807, 12.057], [1.488, 8.949, 7.446], [4.482, 3.818, 9.714], [8.576, 0.774, 6.295], [6.12, 1.372, 5.613], [6.996, 5.216, 7.576], [7.029, 0.372, 6.549], [2.21, 6.287, 10.953], [2.605, 8.134, 6.56], [6.599, 0.377, 8.174], [6.583, 7.89, 6.103], [1.376, 2.287, 18.066], [2.646, 9.344, 19.669], [6.172, 5.855, 23.355], [1.253, 0.607, 21.549], [4.064, 4.09, 19.305], [2.364, 9.354, 21.831], [5.427, 4.059, 17.744], [9.03, 4.106, 21.35], [5.157, 9.381, 19.287], [1.406, 5.848, 17.989], [6.755, 9.705, 15.862], [9.317, 4.108, 19.254], [3.73, 2.357, 23.319], [1.296, 9.297, 17.854], [-0.222, 0.604, 22.936], [3.783, 0.608, 21.355], [8.979, 2.357, 23.31], [2.367, 2.357, 21.84], [7.614, 5.854, 21.827], [8.977, 5.86, 23.306], [6.174, 9.35, 23.355], [2.644, 2.315, 19.692], [0.921, 2.355, 23.363], [5.029, 0.601, 22.94], [3.781, 4.104, 21.356], [-0.114, 9.337, 19.321], [-0.074, 2.386, 19.558], [6.5, 4.102, 21.548], [3.982, 7.647, 19.182], [5.028, 7.602, 22.933], [-0.072, 5.805, 19.46], [5.028, 4.103, 22.941], [7.616, 2.354, 21.833], [7.865, 5.825, 19.646], [2.593, 7.591, 17.72], [1.251, 4.105, 21.55], [5.14, 5.911, 19.438], [0.024, 0.777, 17.622], [9.028, 7.604, 21.344], [6.5, 0.603, 21.546], [0.793, 9.444, 15.921], [0.086, 7.45, 17.599], [6.582, 2.324, 18.051], [-0.224, 4.105, 22.938], [6.656, 9.338, 17.892], [2.364, 5.857, 21.833], [0.92, 5.857, 23.357], [9.032, 0.609, 21.348], [7.873, 0.618, 17.799], [3.778, 7.602, 21.349], [6.173, 2.351, 23.359], [3.976, 0.583, 19.206], [7.881, 2.455, 19.632], [0.163, 4.015, 17.622], [9.283, 0.614, 19.242], [5.16, 2.3, 19.536], [2.638, 5.865, 19.675], [1.697, 2.385, 15.867], [2.568, 0.554, 17.729], [-0.225, 7.604, 22.93], [7.89, 9.341, 19.657], [1.247, 7.605, 21.538], [3.73, 9.353, 23.305], [7.614, 9.354, 21.825], [6.553, 5.936, 17.991], [5.318, 0.789, 17.526], [6.498, 7.604, 21.538], [0.922, 9.352, 23.355], [9.254, 7.575, 19.207], [8.98, 9.355, 23.301], [3.729, 5.857, 23.311], [4.652, 2.449, 14.491], [9.59, 9.222, 13.332], [3.885, 4.259, 15.694], [5.292, 0.642, 15.304], [2.032, 0.402, 15.058], [7.863, 7.61, 17.725], [2.716, 4.082, 17.814], [1.859, 9.461, 13.052], [8.904, 0.501, 15.393], [0.393, 3.895, 15.471], [5.363, 7.564, 17.472], [3.748, 9.86, 15.184], [5.787, 7.754, 14.843], [-0.062, 7.349, 15.134], [5.947, 2.568, 12.884], [6.552, 5.356, 15.818], [8.863, 4.462, 11.335], [7.972, 2.511, 12.845], [1.546, 5.575, 15.801]]}, "run_times": ["melt and quench of 2 cells with the learned potential PET-MAD, 64 runs (162 atoms): 3,182 to 5,678 s each on 4 vCPUs (AMD EPYC, Intel Xeon).", "r²SCAN relaxation, 128 runs (162 atoms): 132 to 921 s each on 16 vCPUs (AMD EPYC, Intel Xeon).", "HSE06 single point, 4 runs (162 atoms): 503 to 770 s each on 16 vCPUs (AMD EPYC)."]}